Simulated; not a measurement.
{"material": "amorphous Ca₇₀Zr₂₀Mg₁₀", "nominal_atomic_percent": {"Ca": 70.0, "Mg": 10.0, "Zr": 20.0}, "how_its_cells_were_made": "The learned potential PET-MAD-S 1.6 cooled 6 melts of about 100 atoms (starting temperature 1700 to 2000 K) at 18 to 22 K/ps, with its pressure corrected to DFT's, to 45% of their starting temperature, and then to 300 K in a few ps. VASP, in r²SCAN at one k-point, without spin, then relaxed each glass's atoms and volume at 0 K. So fast a quench leaves more disorder than a real glass has, and the composition may really crystallise or unmix.", "caution": "Some of these results are doubtful; see the notes after them.", "cell": "Number 1 of 6. One cell's values scatter about the glass's.", "atoms_in_the_cell": {"Ca": 70, "Mg": 10, "Zr": 20}, "structure": {"method": "A learned potential's quench, relaxed in r²SCAN by VASP.", "cubic_cell_side_angstrom": 15.485, "positions_angstrom": {"Ca": [[9.15, 2.11, 8.31], [9.1, 6.2, 14.12], [5.37, 11.14, 0.43], [7.42, 12.34, 2.98], [10.16, 14.92, 1.98], [5.91, 10.6, 6.14], [13.53, 3.42, 7.55], [15.13, 9.68, 1.22], [9.54, 10.04, 5.04], [13.12, 3.95, 3.44], [1.72, 7.87, 4.23], [3.24, 10.67, 13.05], [12.19, 5.58, 12.5], [6.96, 14.68, 15.34], [12.06, 13.3, 5.67], [10.85, 5.49, 9.15], [9.01, 4.68, 2.38], [6.53, 12.6, 11.89], [6.64, 0.95, 3.23], [3.01, 8.36, 0.74], [12.85, 7.93, 3.71], [13.98, 12.88, 15.0], [7.8, 7.53, 7.7], [3.17, 11.27, 3.59], [10.61, 14.29, 9.29], [9.15, 8.65, 1.53], [13.49, 0.74, 1.13], [6.05, 6.43, 0.21], [2.2, 12.21, 10.07], [2.39, 9.96, 7.19], [14.01, 15.28, 8.43], [11.97, 9.17, 14.27], [14.61, 7.14, 7.16], [3.07, 4.11, 14.79], [4.29, 4.43, 2.99], [14.75, 10.71, 5.13], [11.85, 11.52, 2.29], [7.13, 9.28, 13.4], [15.48, 7.15, 13.61], [9.36, 11.9, 14.84], [10.52, 1.73, 4.96], [3.91, 7.15, 12.81], [14.8, 3.44, 14.16], [11.4, 14.72, 13.53], [11.36, 11.48, 11.46], [1.13, 4.24, 5.32], [5.17, 9.24, 9.83], [10.52, 5.88, 5.56], [7.02, 2.94, 15.17], [1.54, 13.65, 6.63], [0.26, 13.54, 2.87], [8.63, 3.72, 11.64], [12.14, 2.02, 11.09], [10.81, 2.69, 14.87], [8.36, 0.25, 11.93], [12.27, 6.05, 0.65], [3.23, 1.03, 4.78], [7.07, 4.18, 5.69], [1.24, 2.21, 2.0], [15.09, 10.63, 12.5], [8.39, 11.3, 8.82], [11.56, 9.18, 7.82], [9.7, 8.33, 11.06], [8.4, 14.03, 6.05], [0.38, 5.79, 1.65], [14.28, 11.39, 8.82], [6.08, 7.94, 3.69], [4.16, 6.58, 6.81], [1.35, 7.98, 10.14], [14.55, 0.82, 4.91]], "Mg": [[1.73, 4.73, 11.82], [13.89, 13.7, 11.33], [14.61, 0.46, 13.07], [7.02, 14.62, 9.05], [14.44, 5.45, 10.27], [6.32, 1.12, 6.7], [4.94, 12.65, 8.51], [4.99, 13.82, 5.46], [13.23, 8.34, 10.72], [6.86, 6.61, 11.32]], "Zr": [[4.11, 3.21, 7.52], [3.78, 14.13, 1.77], [4.18, 14.95, 11.09], [0.01, 2.57, 10.46], [5.23, 1.2, 12.92], [1.28, 15.38, 10.45], [6.0, 1.88, 9.88], [3.14, 2.41, 10.43], [2.15, 1.19, 13.07], [1.18, 13.69, 12.98], [1.58, 4.61, 8.67], [1.4, 15.1, 0.09], [4.02, 5.43, 9.87], [3.86, 0.18, 8.29], [1.36, 1.73, 7.9], [5.33, 4.03, 12.16], [6.55, 4.58, 9.13], [4.15, 1.1, 0.34], [3.85, 14.06, 14.16], [1.98, 12.23, 0.25]]}}, "density": {"method": "The volume that VASP's r²SCAN gave after the learned potential's quench.", "known_error": "Against 31 measured amorphous metals it was 3% high on average, and its root-mean-square error in a change was 9%.", "g_per_cm3": 2.18}, "resistivity": {"method": "Calculated by the Kubo–Greenwood formula, in r²SCAN without spin, by our plane-wave PAW DFT code, at 500 eV on a shifted 3×3×3 mesh. The formula's delta function is broadened to a half-width of 0.1 eV at 1/e of its height. The conductivity is averaged over the axes. The structure is VASP's relaxed one, with no thermal motion, so the temperature enters only by the Fermi function. Spin–orbit coupling, localisation beyond the cell, and a real sample's impurities, voids and surfaces are left out.", "known_error": "It narrowly missed our bar on 93 measured amorphous metals with under 40% of Mn, Fe and Co. It was about 10% low on average, and the root-mean-square error of the logarithm was 26% (32% among films), against 53% for one constant. By a split made afterwards, the 71 that are based on transition metals give 21% against 28%, with 83% of clearly different pairs in the right order, where our bar is 85%. All ten that measure over 300 µΩ cm came out at 0.4 to 0.7 of that. Only one of the 93 held nitrogen, and none was a boride or phosphide of an early transition metal.", "at_300_k_microohm_cm": 111.0, "at_other_broadenings_microohm_cm": {"0.05 eV": 109.0, "0.2 eV": 116.0, "0.4 eV": 149.0}, "notes_on_the_results": {"cautions": ["Among the checked alloys that were calculated at 100 to 200 µΩ cm, one constant did as well as this method (22%), so a small difference from another such alloy may not be real."]}}, "density_of_states": {"method": "Our sums over the same levels, in r²SCAN without spin, by our plane-wave PAW DFT code, each broadened by exp(−x²/s²) with s = 0.15 eV, and counting both spins.", "known_error": "It wasn't checked against measurements. A measured Sommerfeld coefficient is larger than the bare one, by the electrons' coupling to vibrations and spins.", "at_the_fermi_level_per_ev_and_atom": 1.1}, "notes_on_the_results": {"caution": ["Some or all of this alloy's cells have partly unmixed, into domains about as wide as a cell. So the values can depend on the cell's size, and needn't be a uniform glass's."]}, "run_times": ["r²SCAN ground state and Kubo–Greenwood sums in our DFT code (100 atoms): 698 s on 16 vCPUs (AMD EPYC)."]}